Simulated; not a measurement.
{"formula": "InTaCl6", "space_group": "R-3m", "property": "orbital make-up of the electronic states", "method": {"name": "r²SCAN+rVV10, with Löwdin's projections of the states", "program": "our DFT code", "known_error": "In our tests on 61 crystals, our DFT code and VASP agreed within 0.05 eV on a centre and 1 point on a share nine times in ten, but another choice of orbitals often changes a share by 10 to 60% of itself, and typically moves a centre by 0.1 eV, or by 0.3 for an early metal's d and 0.7 for a metal's p."}, "notes": ["Our DFT code projects the states on free atoms' orbitals, made orthogonal by Löwdin's method, and our own script averages over energy, so counts and shares are approximate.", "A shell's centre is the mean energy of the middle 80% of its filled states, over all its element's atoms, and its marks are the means around their 10% and 90% points. Its count includes its share of the bonds, so a formally empty shell has one too.", "Energies are from the valence-band top, and states are counted down to −17 eV. A shell may have gaps between its marks, so its centre is a mean and needn't be a level. Weight in a distant band can pull a mark far out, and the centre too.", "The shares of the highest filled and the lowest empty state are means over any states that are degenerate with them. Those within 0.3 eV can differ, since a flatter band nearby can outweigh that state.", "The rest of the states lies in shells that aren't named, such as most elements' outer s, or in no orbital, as between the atoms. Most metals' empty p shells aren't projected on, so their neighbours' counts and shares take in part of that weight.", "These states are calculated without spin–orbit coupling, which would split In 5p and Ta 5d.", "The remaining notes are on the crystal's structure and ground state.", "The gap of a halide in r²SCAN+rVV10 is typically 25 to 35% too narrow, by our tests."], "caution": "The crystal's structure or ground state is in some doubt; see the notes after the results.", "values": {"filled_shells": {"In 5s": {"electrons_per_atom": 2.0, "centre_eV": -1.52, "lower_mark_eV": -4.2, "upper_mark_eV": -0.2}, "In 5p": {"electrons_per_atom": 0.6, "centre_eV": null, "lower_mark_eV": null, "upper_mark_eV": -1.4}, "Ta 5d": {"electrons_per_atom": 3.2, "centre_eV": null, "lower_mark_eV": null, "upper_mark_eV": -2.5}, "Cl 3p": {"electrons_per_atom": 5.3, "centre_eV": -2.19, "lower_mark_eV": -4.1, "upper_mark_eV": -0.8}}, "shares_within_0.3_eV_of_the_valence_band_top_percent": {"Cl 3p": 52, "In 5s": 45, "Ta 5d": 1, "In 5p": 1, "the rest": 1}, "shares_within_0.3_eV_of_the_conduction_band_bottom_percent": {"Ta 5d": 68, "Cl 3p": 23, "In 5p": 5, "the rest": 4}, "shares_of_the_highest_filled_state_percent": {"In 5s": 52, "Cl 3p": 47, "the rest": 1}, "shares_of_the_lowest_empty_state_percent": {"Ta 5d": 68, "Cl 3p": 21, "In 5p": 6, "the rest": 5}}, "structure": {"cell": {"a": 9.416, "c": 8.436}, "sites": [["In", "3a", 0, 0, 0], ["Ta", "3b", 0, 0, 0.5], ["Cl", "18h", 0.1171, 0.8829, 0.6629]], "relaxed_in": "r²SCAN+rVV10", "starting_structure": "a calculated one from the Alexandria database"}, "ground_state": {"method": "r²SCAN+rVV10", "program": "our DFT code", "energy_above_hull_meV_per_atom": 33, "magnetic_order": "none"}, "notes_on_the_results": {"notes": ["Part of In 5p lies far down, among the s bands, which pull its lower mark down to −14.7 eV, and can pull its centre too, which comes out at −5.63 eV, so neither is given as a value.", "Part of Ta 5d lies far down, among the s bands, which pull its lower mark down to −12.6 eV, and can pull its centre too, which comes out at −4.29 eV, so neither is given as a value.", "The remaining notes are on the crystal's structure and ground state.", "The crystal's relaxation began in space group C2/m with 8 atoms in the primitive cell, and ended within 0.03 Å of the higher symmetry of space group R-3m.", "The crystal's strongest bonds, judged by their lengths, formed layers before its relaxation, and now form a three-dimensional network.", "Another structure of this formula, one built by analogy with a form of TlTaCl₆, in space group Cc, lies 24 meV per atom below the crystal."]}, "run_times": {"this_property": ["Our DFT code, r²SCAN+rVV10 single point with density of states (8 atoms, 5×5×5 k-mesh, 10×10×10 k-mesh for the density of states): 25 s on 16 vCPUs (Intel Xeon)."]}}